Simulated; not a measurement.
{"formula": "Rb2NaFeF6", "space_group": "Fm-3m", "property": "band gap", "method": {"name": "HSE06, without phonons or spin–orbit coupling", "program": "dft", "known_error": "In our tests on 44 magnetic insulators of 3d metals, HSE06 missed the measured gap, mostly an edge of absorption, by 0.7 eV on average, and was usually too wide."}, "notes": ["Whether the gap is direct is judged in the zone of the magnetic cell, which is twice as large as the crystal's primitive cell and folds its bands.", "Excitations within a partly filled d shell can absorb light far below this gap.", "The remaining notes are on the crystal's structure and ground state.", "r²SCAN+U can choose the wrong magnetic order, or give one to a crystal that really has none."], "values": {"band_gap_eV": 5.3, "gap_type": "direct", "least_direct_gap_eV": 5.3, "sizes_of_the_largest_moments_within_atomic_spheres_μB": {"Fe": 4.13}}, "structure": {"cell": {"a": 8.444}, "sites": [["Rb", "8c", 0.25, 0.25, 0.25], ["Na", "4a", 0, 0, 0], ["Fe", "4b", 0.5, 0.5, 0.5], ["F", "24e", 0.2694, 0, 0]], "relaxed_in": "r²SCAN+U (U = 2.5 eV on Fe)", "starting_structure": "a measured one from the Crystallography Open Database"}, "ground_state": {"method": "r²SCAN+U", "program": "dft", "energy_above_hull_meV_per_atom": 0, "band_gap_eV": 3.96, "magnetic_order": "antiferromagnetic"}, "run_times": {"this_property": ["HSE06 single point (20 atoms, 32 k-points, spin-polarised): 15 s on 16 vCPUs (AMD EPYC 9R45)."]}}